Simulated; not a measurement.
{"formula": "RbK2TiCl6", "space_group": "P1", "property": "relaxed structure and formation energy", "method": {"name": "r²SCAN+U+rVV10 (U = 1.4 eV on Ti)", "program": "dft", "known_error": "On oxides and halides with a U in our tests, it missed measured formation enthalpies by 0.03 eV per atom and volumes by 2% on average. Its competing phases and elements may have used any of our builds. Put on one zero, their energies agreed within 0.13 meV per atom in nine of ten, but about one magnetic run in fifty ended in another state."}, "notes": ["A learned potential took the relaxation's first steps, and DFT finished it. No distortion of lower symmetry was looked for, except any that an order of spins or orbitals brings, so the crystal may be unstable against one.", "The hull is built from a list of measured and predicted phases of these elements, in the same method. Most of those were relaxed by a learned potential and then loosely by DFT, which in a few left the potential's cell as it was.", "The energies of the metals with a U, and of O₂, F₂ and Cl₂, each have a shift that is fitted to measured formation enthalpies.", "A label such as K1 counts that element's sites, in the structure's order.", "The formation energy is relative to bcc Rb, bcc K, Ti's fitted energy and Cl₂'s fitted energy.", "Our list of phases has no other structure of this formula, so none was compared.", "In our tests on five chlorides and bromides, the gap in r²SCAN with a U was up to 1.5 eV too narrow.", "r²SCAN+U+rVV10 can choose the wrong magnetic order, or give one to a crystal that really has none.", "A U can give moments to a compound with one d electron that really has none, as it does the metal SrVO₃, and VO₂, whose ions really pair.", "With a U, an order of the d orbitals can distort a crystal far more than it really does."], "caution": "Some of these results are doubtful; see the notes after them.", "structure": {"cell": {"a": 7.517, "b": 7.522, "c": 7.596, "alpha": 119.64, "beta": 90.18, "gamma": 119.6}, "sites": [["Rb", "1a", 0, 0, 0], ["K", "1a", 0.2108, 0.4253, 0.6373], ["K", "1a", 0.7233, 0.4474, 0.1697], ["Ti", "1a", 0.5074, 0.0147, 0.5235], ["Cl", "1a", 0.1859, 0.58, 0.308], ["Cl", "1a", 0.3135, 0.1465, 0.7582], ["Cl", "1a", 0.395, 0.117, 0.3051], ["Cl", "1a", 0.6081, 0.926, 0.7605], ["Cl", "1a", 0.7228, 0.9128, 0.3057], ["Cl", "1a", 0.8316, 0.4443, 0.7607]], "relaxed_in": "r²SCAN+U+rVV10 (U = 1.4 eV on Ti)", "before_relaxation": {"source": "a calculated one from the Alexandria database", "space_group": "R3", "cell": {"a": 7.606, "c": 19.52}, "sites": [["Rb", "3a", 0, 0, 0], ["K", "3a", 0, 0, 0.2101], ["K", "3a", 0, 0, 0.719], ["Ti", "3a", 0, 0, 0.5084], ["Cl", "9b", 0.0259, 0.7561, 0.5844], ["Cl", "9b", 0.0863, 0.3806, 0.1057]]}}, "values": {"formation_energy_eV_per_atom": -2.103, "energy_above_hull_meV_per_atom": 52, "band_gap_eV": 1.82, "gap_is_direct": false, "least_direct_gap_eV": 1.84, "density_g_per_cm3": 2.3, "volume_Å3_per_atom": 30.67, "magnetic_order": "ferromagnetic", "kind_of_order_is_decided_in_this_method": false, "net_moment_μB_per_formula_unit": 1.0, "dimensions_of_bonding": 3, "is_polar": true, "nearest_neighbours_Å": {"Ti–Cl": 2.44, "K–Cl": 3.05, "Rb–Cl": 3.1}, "neighbours": {"Rb": "6 Cl at 3.10 to 3.22 Å [RbCl₆ octahedron, angles 85 to 99°]", "K1 and K2": "6 Cl at 3.05 to 3.33 Å", "Ti": "6 Cl (4 at 2.44, 1 at 2.46 and 1 at 2.47 Å) [TiCl₆ octahedron]", "Cl1, Cl2, Cl3, Cl4, Cl5 and Cl6": "1 Ti at 2.44 to 2.47 Å, 2 K at 3.05 to 3.33 Å and 1 Rb at 3.10 to 3.22 Å"}, "shortest_distances_of_other_pairs_Å": {"Rb–K": 3.98}, "lowest_mixture_of_other_formulas": [{"formula": "K3TiCl6", "space_group": "P2_1/c", "share_of_atoms": 0.667, "formation_energy_eV_per_atom": -2.157, "structure_is_from": "the Materials Project"}, {"formula": "Rb3Ti2Cl9", "space_group": "Cmc2_1", "share_of_atoms": 0.233, "formation_energy_eV_per_atom": -2.116, "structure_is_by_analogy": true}, {"formula": "RbCl", "space_group": "Pm-3m", "share_of_atoms": 0.1, "formation_energy_eV_per_atom": -2.226, "structure_is_from": "the Materials Project"}], "energy_above_that_mixture_meV_per_atom": 52}, "notes_on_the_results": {"notes": ["The crystal's structure is within 0.1 Å of space group R3.", "The crystal's relaxation began in space group R3 with 10 atoms in the primitive cell, and didn't keep that symmetry.", "The RbCl in the mixture lies 5 meV per atom below its usual form, which is in space group Fm-3m (COD 9009736).", "The magnetic order is undecided, since the lowest states are too close to rank with confidence. The spins lie 7.5 Å or more apart and hardly couple, so they would be paramagnetic at all but the lowest temperatures.", "Occupations of the d shells' natural orbitals, out of 1 for each spin, with U = 1.4 eV on Ti: Ti, majority 0.99, 0.26, 0.23, 0.10 × 2 and minority 0.23, 0.22, 0.09, 0.08, 0.06.", "The electrons with a U may settle in several states, and this is the lowest that a search found in this cell. The orbitals with a U have less symmetry than the starting structure, and the atoms were free to follow.", "The band gap is indirect, from the zone-boundary point k = (0, 0, 0.5) to Γ. Both edges of the gap belong to the majority spin. The least direct gap within one spin lies at a point near k = (−0.2, 0.4, 0.07). Here k is in the reciprocal axes of the conventional cell."]}, "run_times": {"relaxation_and_ground_state": ["The learned potential PET-MAD, first guess at the structure, which DFT may not use (10 atoms): 7 s on 4 vCPUs (AMD EPYC).", "r²SCAN+U+rVV10 single point, 10 runs (10 atoms): from 16 s to 54 s (both of those: 3×3×3 k-mesh, spin-polarised) on 4 vCPUs (Intel Xeon), summing to 4.3 min.", "r²SCAN+U+rVV10 single point, 8 runs (20 atoms, spin-polarised): from 10 s (12 k-points, light settings) to 39 s (72 k-points) on 16 vCPUs, summing to 2.5 min.", "r²SCAN+U+rVV10 search for the lowest filling of the orbitals, 3 runs (10 atoms, spin-polarised, light settings): from 45 s (12 k-points) to 6.8 min (2×2×2 k-mesh) on 4 vCPUs (Intel Xeon), summing to 10 min.", "r²SCAN+U+rVV10 relaxation, 5 runs (10 atoms, spin-polarised): from 34 s (3×3×3 k-mesh, 5 steps) to 59 s (3×3×3 k-mesh, 8 steps) on 16 vCPUs (Intel Xeon), summing to 3.9 min.", "r²SCAN+U+rVV10 single point with band energies, 2 runs (10 atoms, 144 k-points, spin-polarised): 41 s (bands at 113 k-points) and 53 s (bands at 45 k-points) on 16 vCPUs (Intel Xeon).", "Together these used 3.1 vCPU-hours."]}}